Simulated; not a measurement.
{"formula": "AgAlS2", "space_group": "I-42d", "property": "relaxed structure and ground state", "method": {"name": "PBE", "program": "dft", "in_general": "The crystal is relaxed with density functional theory in a plane-wave PAW code, using PBE, a GGA functional, with spin. DFT starts from a learned potential's guess (PET-MAD or PET-OMat) where that lies near the starting structure, and from the starting structure too where the guess goes far. A few collinear magnetic orders are tried wherever a moment survives, and the relaxation keeps the starting symmetry unless such an order lowers it. All this is at 0 K, for perfectly ordered crystals, without zero-point energy, spin–orbit coupling, a Hubbard U or long-range dispersion forces."}, "structure": {"cell": {"a": 5.741, "c": 10.512}, "sites": [["Ag", "4a", 0, 0, 0], ["Al", "4b", 0, 0, 0.5], ["S", "8d", 0.2935, 0.25, 0.125]], "relaxed_in": "PBE", "starting_structure": "a measured one from the Crystallography Open Database", "before_relaxation": {"space_group": "I-42d", "cell": {"a": 5.695, "c": 10.26}, "sites": [["Ag", "4a", 0, 0, 0], ["Al", "4b", 0, 0, 0.5], ["S", "8d", 0.3, 0.25, 0.125]]}}, "values": {"volume_Å3_per_atom": 21.66, "density_g_per_cm3": 3.81, "formation_energy_eV_per_atom": -0.768, "band_gap_eV": 1.87, "least_direct_gap_eV": 1.87, "magnetic_order": "none"}, "measured": ["Measured at an unlisted temperature: a = 5.695 Å and c = 10.260 Å (Hahn et al., Zeitschrift für anorganische und allgemeine Chemie, 1953; COD 1509153). The relaxed volume is 4.1% larger. In the measured cell, the relaxed fractional coordinates put every atom within 0.04 Å of its measured place."], "notes_on_the_results": {"notes": ["Relaxed AgAlS₂: space group I-42d, 8 atoms in the primitive cell, 21.66 Å³ per atom, 3.81 g/cm³", "Neighbours: Ag has 4 S at 2.57 Å [AgS₄ tetrahedron, angles 105 to 119°]. Al has 4 S at 2.28 Å [AlS₄ tetrahedron]. S has 2 Al at 2.28 Å (117° apart) and 2 Ag at 2.57 Å. The shortest Ag–Ag distance is 3.89 Å, Ag–Al 3.89 Å and Al–Al 3.89 Å.", "Formation energy: −0.768 eV per atom, from fcc Ag (space group Fm-3m), fcc Al (space group Fm-3m) and orthorhombic S₈ (space group Fddd).", "Magnetism: no moments survive from a start with parallel spins.", "Band gap (PBE): 1.87 eV, direct, at Γ."]}, "run_times": {"this_calculation": ["PBE single point, 2 runs (8 atoms): 5 s (75 k-points, spin-polarised) and 7 s (245 k-points) on 4 vCPUs (Intel Xeon).", "PBE relaxation (8 atoms, 75 k-points, 5 steps): 8 s on 4 vCPUs (Intel Xeon).", "PBE single point with band energies, 2 runs (8 atoms, 75 k-points): 5 s (bands at 13 k-points) and 8 s (bands at 38 k-points) on 4 vCPUs (Intel Xeon).", "Together these used 2.2 vCPU-minutes."]}}